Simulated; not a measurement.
{"formula": "Nd(SO4)(OH)", "space_group": "P2_1/c", "property": "band gap under pressure", "method": {"name": "r²SCAN, from cells of slightly less and more volume with the shape and atoms relaxed, at 0 K", "program": "our DFT code", "known_error": "In our tests of r²SCAN on nine mostly stiff crystals without moments, the gap's dE/d ln V was on average 1.0 eV from the measured one and its dE/dP 7 meV per GPa, though a soft crystal's error per GPa can be many times that; none of those tests used our PAW files with 4f in the core."}, "notes": ["With 4f held in the core, the band edges are those of the other electrons, and the real crystal may have a 4f level between them.", "The remaining notes are on the crystal's structure and ground state.", "Nd is calculated as trivalent, with its 4f electrons held in the core, so their moment and levels are left out. Its PAW file is pslibrary's, regenerated with an added f projector that was set by agreement with VASP.", "The gap in r²SCAN is usually too narrow, but the 4f levels that are left out, above all Pr's and Tb's, can really lie inside a wide gap, and make the real one narrower still."], "caution": "Some of these results are doubtful; see the notes after them.", "structure": {"cell": {"a": 4.491, "b": 12.491, "c": 7.043, "beta": 111.34}, "sites": [["Nd", "4e", 0.1642, 0.0644, 0.3019], ["H", "4e", 0.2101, 0.6543, 0.9742], ["S", "4e", 0.4052, 0.1455, 0.8869], ["O", "4e", 0.198, 0.0687, 0.9488], ["O", "4e", 0.2278, 0.2455, 0.8185], ["O", "4e", 0.2363, 0.5852, 0.0413], ["O", "4e", 0.3014, 0.6654, 0.4386], ["O", "4e", 0.4717, 0.0963, 0.7157]], "relaxed_in": "r²SCAN", "starting_structure": "a measured one from the Crystallography Open Database"}, "values": {"gap_slope_with_pressure_meV_per_GPa": 11.3, "gap_slope_with_log_volume_eV": -1.0, "least_direct_gap_slope_with_log_volume_eV": null, "hydrostatic_bulk_modulus_GPa": 88.5}, "ground_state": {"method": "r²SCAN", "program": "our DFT code", "energy_above_hull_meV_per_atom": 0, "band_gap_eV": 6.2, "magnetic_order_without_4f_moments": "none"}, "notes_on_the_results": {"notes": ["With 2% less and more volume (steps of 0.02 in ln V), and the shape and atoms relaxed, the pressure changes by +1.88 and −1.65 GPa, which is a bulk modulus of 88.5 GPa. Each 1% of volume changes a by 0.26%, b by 0.29% and c by 0.41%, and the angles too.", "The r²SCAN gap changes by +17 meV when squeezed and by −23 meV when stretched, so dE/d ln V is −1.00 eV and dE/dP is 11.3 meV per GPa.", "The least direct gap changes by +57 meV when squeezed and by −66 meV when stretched. Those make no single slope. The squeezed side alone gives a dE/d ln V of −2.83 eV and the stretched side −3.31, and neither counts as a result."]}, "run_times": {"this_property": ["Our DFT code, r²SCAN relaxation in a fixed cell, 9 runs (32 atoms, 96 k-points): from 18 s (3 steps) to 41 s (5 steps) on 16 vCPUs (AMD EPYC), summing to 4.9 min.", "Our DFT code, r²SCAN single point with band energies, 3 runs (32 atoms, 24 k-points): from 9 s (bands at 34 k-points) to 15 s (bands at 42 k-points) on 16 vCPUs (AMD EPYC), summing to 35 s.", "Together these used 88 vCPU-minutes."]}}